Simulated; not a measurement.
{"material": "amorphous SiO₂/largely crystalline HfO₂ with an oxide layer of B", "family": "dipole layers between amorphous silica and largely crystalline hafnia", "design": {"dopant": "B", "codopant": null, "share": 50}, "added_cations_1e14_per_cm2": {"B": 7.26}, "method": "Learned potentials made this structure. NEP89 quenched the two films, and PET-MAD relaxed them, and then, with every mass set to 25 u, melted the middle of the stack at 5000 K, held it at 3200 K for 4.5 ps, cooled it to 1400 K in 9 ps and then to 100 K, and relaxed it. r²SCAN at 500 eV (PAW, Γ point, dipole correction) then relaxed it for up to 12 steps, towards 0.12 eV/Å. Atoms tagged 0 stayed where the potentials put them, and those tagged 2 moved as one body. A threshold shift is the vacuum step of a blank, which is the same stack with a layer of HfO₂, less this stack's.", "check_against_measurements": "This method missed its check: for six elements, differences between mean shifts were 0.32 V off, where 0.25 was allowed and predicting no change gives 0.44. That supports a large change's direction, and not its size. The other quantities are unchecked. No measured shift was compared for B.", "limits": "There is no silicon channel, gate metal or fixed charge, and the layer was put at the interface by hand. The potentials have no explicit long-range electrostatics. PET-MAD's energies favour large dipoles more than r²SCAN's do, so it probably exaggerates differences between layers. The slab's free faces can set its gap.", "note": "This is one small glass. Its step scatters by about 0.8 V from glass to glass, so only the mean of many is a prediction. A state's shares are as the DFT code divides it among the atoms, and another division would give other shares.", "caution": "Some of these results are doubtful; see the notes after them.", "zero_of_the_shifts": "The blank only adds HfO₂ to HfO₂, which should shift nothing, yet its vacuum step lies 0.26 ± 0.05 V from that of the stack with no layer, for an unknown cause. So the zero of these shifts is unsure by about that much, and those from the blank were mostly more negative than the measured ones. This layer's mean shift is negative from the blank and positive from the stack with no layer, so the calculation doesn't show which way it moves a threshold.", "threshold_shift_of_all_cells_V": {"mean": -0.07, "standard_error": 0.08, "cells": 127, "mean_from_the_stack_with_no_layer": 0.189}, "r2SCAN": {"vacuum_step_hafnia_less_silica_eV": -1.503, "slab_gap_eV": 4.455, "highest_filled_state_shares": {"O": 0.95, "Si": 0.0, "Hf": 0.03, "B": 0.02}, "lowest_empty_state_shares": {"O": 0.39, "Si": 0.0, "Hf": 0.61, "B": 0.0}, "threshold_shift_V": -0.287, "largest_force_left_eV_per_angstrom": 0.095, "dopants": {"B": {"effective_coordination_number": 2.96, "oxygen_bond_angstrom": 1.375, "share_of_its_oxygens_on_Si": 0.25, "share_of_its_oxygens_on_Hf": 0.6}}, "Si_O_Si_bridges": 45, "oxygens_on_one_Si": 6, "O_O_bonds": 0}, "structure_from_the_learned_potentials": {"cell_angstrom": [10.5, 10.5, 29.0], "elements": "O O Si O Si O Si O O O O Si O Si O O Si O O O O O O Si O O O O Si O O O Si Si Si O O Si O O Si O Si O O Si Si O O Si O Si Si O Si Si O O O O O O O O O O O Si O O Si Si Hf O O Hf O Hf Hf O O O O O O Hf O Hf O O O O O Hf Hf O Hf Hf O O Hf Hf O O Hf Hf Hf O O Hf O Hf O O O O O O Hf Hf O O O Hf O Hf O O O O O O O O O O O O Hf O O O Hf Hf O B B O B B O O O B O O O O O B O B O B", "tags": "11100011000100101010111111001111011110100100110001010000101110011011010122222211221222221121222212211121121121211122221212121121112111112112112111111111111111111111", "positions_angstrom": [[7.205, 2.719, 10.472], [3.177, 5.13, 10.08], [1.822, 5.75, 10.702], [10.055, 2.446, 9.153], [4.059, 4.326, 6.203], [10.076, 6.903, 7.994], [3.572, 6.862, 12.926], [7.628, 1.348, 12.653], [9.13, 8.247, 6.116], [6.52, 6.773, 7.957], [8.006, 0.011, 6.048], [4.708, 9.253, 11.057], [5.602, 4.932, 6.137], [1.937, 6.441, 5.895], [1.365, 7.111, 9.909], [5.473, 0.71, 6.785], [6.242, 5.417, 12.128], [7.048, 4.171, 8.189], [7.18, 6.714, 12.357], [9.766, 10.467, 7.901], [9.264, 0.372, 10.367], [5.484, 8.264, 10.006], [3.937, 8.262, 12.134], [2.796, 0.987, 9.6], [4.964, 3.173, 9.358], [9.716, 7.04, 11.904], [3.003, 5.303, 5.357], [2.064, 6.485, 7.52], [0.612, 9.335, 13.504], [9.222, 3.412, 11.778], [2.633, 2.615, 9.93], [6.837, 4.012, 12.753], [3.913, 1.186, 6.629], [8.27, 7.657, 11.594], [6.402, 3.815, 9.616], [5.758, 10.188, 11.852], [2.247, 6.226, 12.198], [9.46, 9.825, 6.411], [6.214, 5.16, 10.517], [7.665, 1.368, 8.242], [1.809, 9.397, 6.152], [8.045, 7.669, 9.979], [6.841, 5.403, 7.134], [6.835, 9.361, 8.161], [8.134, 9.168, 12.143], [10.434, 3.11, 10.684], [6.793, 7.977, 9.016], [0.389, 10.054, 5.627], [3.007, 0.001, 5.92], [7.121, 10.297, 12.696], [3.948, 2.685, 5.91], [3.506, 3.828, 9.193], [1.074, 7.456, 8.355], [0.328, 6.162, 5.59], [9.141, 1.09, 8.917], [9.542, 6.713, 6.468], [9.906, 10.108, 14.279], [3.537, 4.511, 7.683], [3.803, 10.413, 10.315], [8.739, 2.934, 14.862], [0.708, 4.54, 10.608], [3.166, 1.264, 8.075], [1.465, 8.93, 7.715], [0.603, 1.874, 11.538], [4.802, 5.796, 12.765], [2.218, 7.992, 5.39], [0.445, 9.645, 11.932], [7.711, 2.833, 12.012], [8.254, 5.712, 6.354], [1.368, 0.261, 9.758], [6.946, 0.243, 7.291], [0.294, 0.378, 10.956], [9.849, 8.837, 23.206], [2.846, 2.34, 21.637], [8.094, 4.744, 23.633], [8.098, 0.93, 22.118], [9.844, 2.342, 21.634], [4.596, 0.93, 22.121], [1.107, 5.485, 17.717], [8.182, 1.182, 20.034], [2.846, 7.588, 21.621], [1.097, 9.982, 23.638], [7.879, 6.182, 19.922], [8.1, 9.986, 23.639], [9.848, 5.06, 21.818], [6.348, 8.839, 23.21], [6.346, 10.315, 21.828], [1.099, 6.176, 22.101], [6.756, 6.629, 17.592], [7.877, 3.589, 19.3], [4.594, 9.985, 23.643], [1.123, 1.542, 19.926], [9.852, 7.588, 21.618], [2.848, 3.593, 23.219], [6.347, 3.596, 23.214], [8.095, 2.3, 23.59], [3.074, 2.844, 19.571], [9.846, 3.594, 23.216], [9.849, 10.314, 21.822], [1.396, 2.392, 14.378], [4.378, 0.042, 18.092], [9.733, 2.596, 19.586], [4.599, 2.298, 23.594], [4.547, 1.086, 19.97], [6.423, 7.508, 19.5], [1.098, 0.929, 22.116], [2.43, 0.879, 15.116], [0.579, 0.346, 16.165], [1.097, 7.54, 23.576], [8.316, 5.235, 18.162], [1.098, 4.738, 23.634], [0.004, 3.745, 14.48], [4.284, 1.706, 14.984], [4.865, 3.614, 19.276], [6.347, 5.061, 21.813], [8.1, 7.546, 23.572], [6.343, 2.341, 21.634], [2.849, 5.058, 21.82], [3.155, 7.688, 19.163], [8.098, 6.179, 22.099], [0.682, 4.558, 16.093], [4.599, 4.742, 23.635], [10.131, 4.354, 18.637], [2.847, 8.837, 23.209], [1.141, 7.175, 19.192], [8.26, 10.484, 18.249], [1.093, 2.295, 23.591], [4.581, 6.559, 19.988], [5.563, 0.069, 16.042], [7.635, 8.977, 19.259], [6.349, 7.591, 21.62], [9.836, 6.823, 17.81], [8.73, 10.26, 16.324], [4.892, 8.619, 18.455], [2.067, 9.91, 13.899], [10.385, 9.143, 18.475], [4.601, 7.545, 23.572], [2.238, 4.514, 18.964], [6.305, 2.355, 19.568], [2.847, 10.313, 21.825], [10.373, 5.458, 13.527], [6.537, 8.397, 16.042], [4.598, 6.177, 22.099], [1.264, 0.266, 18.157], [2.738, 6.85, 17.005], [6.048, 7.239, 16.564], [7.657, 3.106, 15.683], [3.19, 6.992, 14.535], [5.498, 1.428, 15.468], [0.022, 7.796, 18.538], [6.568, 2.242, 15.561], [0.447, 7.752, 13.801], [6.802, 9.864, 14.203], [10.36, 6.726, 13.095], [6.393, 0.899, 18.166], [2.661, 9.612, 19.18], [7.69, 4.095, 16.625], [9.876, 1.298, 18.138], [2.917, 10.165, 16.728], [6.321, 9.588, 15.417], [2.865, 1.7, 17.967], [3.582, 6.86, 15.859], [4.917, 6.658, 16.099], [9.863, 10.427, 15.615]]}, "structure_after_r2SCAN": {"cell_angstrom": [10.5, 10.5, 29.0], "elements": "O O Si O Si O Si O O O O Si O Si O O Si O O O O O O Si O O O O Si O O O Si Si Si O O Si O O Si O Si O O Si Si O O Si O Si Si O Si Si O O O O O O O O O O O Si O O Si Si Hf O O Hf O Hf Hf O O O O O O Hf O Hf O O O O O Hf Hf O Hf Hf O O Hf Hf O O Hf Hf Hf O O Hf O Hf O O O O O O Hf Hf O O O Hf O Hf O O O O O O O O O O O O Hf O O O Hf Hf O B B O B B O O O B O O O O O B O B O B", "tags": "11100011000100101010111111001111011110100100110001010000101110011011010122222211221222221121222212211121121121211122221212121121112111112112112111111111111111111111", "positions_angstrom": [[7.154, 2.727, 10.475], [3.196, 5.17, 10.085], [1.851, 5.8, 10.715], [10.055, 2.446, 9.153], [4.059, 4.326, 6.203], [10.076, 6.903, 7.994], [3.631, 6.959, 12.912], [7.7, 1.454, 12.652], [9.13, 8.247, 6.116], [6.52, 6.773, 7.957], [8.006, 0.011, 6.048], [4.749, 9.309, 11.021], [5.602, 4.932, 6.137], [1.937, 6.441, 5.895], [1.376, 7.145, 9.91], [5.473, 0.71, 6.785], [6.28, 5.49, 12.109], [7.048, 4.171, 8.189], [7.24, 6.766, 12.348], [9.766, 10.467, 7.901], [9.271, 0.373, 10.369], [5.472, 8.27, 9.986], [3.986, 8.361, 12.13], [2.798, 1.016, 9.6], [4.951, 3.21, 9.369], [9.78, 7.227, 11.944], [3.003, 5.303, 5.357], [2.064, 6.485, 7.52], [0.712, 9.534, 13.568], [9.197, 3.539, 11.664], [2.623, 2.642, 9.923], [6.866, 4.089, 12.739], [3.913, 1.186, 6.629], [8.303, 7.76, 11.622], [6.389, 3.846, 9.618], [5.834, 10.262, 11.749], [2.296, 6.312, 12.2], [9.46, 9.825, 6.411], [6.239, 5.209, 10.5], [7.665, 1.368, 8.242], [1.809, 9.397, 6.152], [8.05, 7.759, 10.008], [6.841, 5.403, 7.134], [6.835, 9.361, 8.161], [8.151, 9.242, 12.253], [10.44, 3.172, 10.658], [6.793, 7.977, 9.016], [0.389, 10.054, 5.627], [3.007, 0.001, 5.92], [7.137, 10.423, 12.673], [3.948, 2.685, 5.91], [3.496, 3.86, 9.201], [1.074, 7.456, 8.355], [0.328, 6.162, 5.59], [9.141, 1.09, 8.917], [9.542, 6.713, 6.468], [10.045, 10.34, 14.362], [3.537, 4.511, 7.683], [3.817, 10.458, 10.312], [8.873, 3.327, 15.014], [0.739, 4.591, 10.595], [3.166, 1.264, 8.075], [1.465, 8.93, 7.715], [0.577, 1.941, 11.535], [4.846, 5.883, 12.741], [2.218, 7.992, 5.39], [0.496, 9.766, 11.995], [7.73, 2.924, 11.975], [8.254, 5.712, 6.354], [1.372, 0.292, 9.771], [6.946, 0.243, 7.291], [0.298, 0.443, 10.962], [10.056, 9.582, 23.197], [3.053, 3.085, 21.628], [8.302, 5.489, 23.623], [8.305, 1.675, 22.108], [10.051, 3.087, 21.625], [4.804, 1.675, 22.111], [1.307, 6.102, 17.682], [8.402, 1.882, 20.013], [3.053, 8.333, 21.611], [1.305, 10.727, 23.629], [8.094, 6.897, 19.905], [8.308, 10.731, 23.629], [10.055, 5.806, 21.809], [6.555, 9.584, 23.201], [6.553, 11.06, 21.819], [1.306, 6.92, 22.091], [6.833, 7.207, 17.629], [8.065, 4.288, 19.318], [4.801, 10.73, 23.634], [1.318, 2.234, 19.907], [10.06, 8.333, 21.609], [3.055, 4.338, 23.209], [6.554, 4.342, 23.204], [8.302, 3.045, 23.58], [3.269, 3.523, 19.555], [10.053, 4.339, 23.207], [10.056, 11.06, 21.813], [1.534, 2.762, 14.256], [4.578, 0.742, 18.08], [9.946, 3.275, 19.558], [4.806, 3.043, 23.585], [4.756, 1.779, 19.966], [6.616, 8.202, 19.501], [1.305, 1.674, 22.107], [2.588, 1.252, 14.946], [0.746, 0.893, 16.098], [1.304, 8.284, 23.567], [8.47, 5.894, 18.154], [1.305, 5.483, 23.625], [0.174, 4.087, 14.654], [4.426, 2.139, 14.742], [5.052, 4.294, 19.24], [6.555, 5.806, 21.803], [8.307, 8.291, 23.562], [6.55, 3.086, 21.624], [3.056, 5.803, 21.811], [3.334, 8.388, 19.204], [8.305, 6.924, 22.089], [1.007, 4.97, 16.156], [4.806, 5.487, 23.625], [10.29, 5.028, 18.598], [3.054, 9.582, 23.199], [1.334, 7.87, 19.117], [8.46, 11.163, 18.233], [1.3, 3.04, 23.582], [4.778, 7.26, 20.001], [5.768, 0.74, 16.04], [7.816, 9.677, 19.264], [6.556, 8.336, 21.61], [10.034, 7.476, 17.729], [8.868, 10.93, 16.3], [5.055, 9.318, 18.494], [2.17, 10.132, 13.934], [10.552, 9.81, 18.408], [4.808, 8.29, 23.562], [2.378, 5.18, 19.014], [6.501, 3.053, 19.552], [3.054, 11.058, 21.815], [10.429, 5.668, 13.567], [6.76, 9.122, 16.313], [4.805, 6.922, 22.09], [1.459, 0.94, 18.101], [2.97, 7.365, 16.969], [6.211, 7.911, 16.611], [7.76, 3.677, 15.731], [3.295, 7.145, 14.517], [5.61, 2.035, 15.36], [0.212, 8.459, 18.454], [6.559, 2.98, 15.546], [0.526, 7.949, 13.859], [6.686, 10.138, 14.181], [10.429, 6.941, 13.133], [6.599, 1.591, 18.161], [2.824, 10.307, 19.153], [7.853, 4.719, 16.624], [10.086, 1.99, 18.09], [3.107, 10.833, 16.7], [6.44, 10.166, 15.488], [3.082, 2.354, 17.969], [3.77, 7.325, 15.81], [5.129, 7.453, 15.94], [10.023, 10.917, 15.605]]}, "notes_on_the_results": {"known_limit": "The melt's height was fixed by an assumed volume for each oxide, mostly near its crystal's, so the added thickness largely repeats that input, and says little about which volumes suit a glass. Also, the blank's own HfO₂ opens about two Si–O–Si bridges a cell, and leaves about four more oxygens on one Si, so a gain in bridges against the blank needn't mean that a layer makes any. "}, "run_times": ["melt and quench of 2 cells with the learned potential PET-MAD, 64 runs (164 atoms): 2,351 to 4,803 s each on 4 vCPUs (AMD EPYC, Intel Xeon).", "r²SCAN relaxation, 128 runs (164 atoms): 96 to 655 s each on 16 vCPUs (AMD EPYC, Intel Xeon).", "HSE06 single point, 4 runs (164 atoms): 414 to 902 s each on 16 vCPUs (AMD EPYC, Intel Xeon)."]}